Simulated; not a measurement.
{"formula": "La4AgAu3", "space_group": "Pmm2", "property": "relaxed structure and formation energy", "method": {"name": "r²SCAN", "program": "our DFT code", "known_error": "On alloys and other crystals with few anions or none in our tests, it missed measured formation enthalpies by 0.05 eV per atom and volumes by 1.5% on average. Its competing phases and elements may have used any of our builds. Put on one zero, their energies agreed within 0.13 meV per atom in nine of ten, but about one magnetic run in fifty ended in another state."}, "notes": ["A learned potential took the relaxation's first steps, and DFT finished it. No distortion of lower symmetry was looked for, except any that an order of spins or orbitals brings, so the crystal may be unstable against one.", "The values with spin–orbit coupling rest on a further run, with no atom moved. All the others leave it out. In our tests on six compounds, our DFT code and VASP differed by 0.01 eV per atom on average in the coupling's effect on the formation energy.", "The hull is built from a list of measured and predicted phases of these elements, in the same method. Most of those were relaxed by a learned potential and then loosely by DFT, which in a few left the potential's cell as it was.", "In our tests the cohesive energies of 22 transition metals missed by 0.4 eV per atom on average, and a compound carries its elements' errors in proportion.", "The states at the Fermi level are averaged over about 0.1 eV.", "A label such as La1 counts that element's sites, in the structure's order.", "The formation energy is relative to double hcp La, fcc Ag and fcc Au."], "values": {"formation_energy_eV_per_atom": -0.741, "energy_above_hull_meV_per_atom": 2, "cohesive_energy_eV_per_atom": 4.35, "band_gap_eV": 0.0, "states_at_fermi_level_per_eV_per_atom": 0.64, "unenhanced_sommerfeld_coefficient_mJ_per_K2_per_mol_of_atoms": 1.51, "density_g_per_cm3": 9.31, "volume_Å3_per_atom": 27.96, "magnetic_order": "none", "formation_energy_with_spin_orbit_eV_per_atom": -0.763, "band_gap_with_spin_orbit_eV": 0.0, "states_at_fermi_level_with_spin_orbit_per_eV_per_atom": 0.65, "dimensions_of_bonding": 3, "is_polar": true, "nearest_neighbours_Å": {"Ag–Au": 3.07, "Au–Au": 3.14, "La–Au": 3.17, "La–Ag": 3.2}, "neighbours": {"La1": "6 Au (4 at 3.18 and 2 at 3.23 Å), 1 Ag at 3.33 Å and 4 La (2 at 3.92 and 2 at 4.00 Å)", "La2": "7 Au (4 at 3.18, 2 at 3.25 and 1 at 3.26 Å) and 8 La (2 at 3.92, 2 at 4.00 and 4 at 4.09 Å)", "La3": "5 Au (1 at 3.17 and 4 at 3.20 Å), 2 Ag at 3.23 Å and 8 La (2 at 3.99, 2 at 4.00 and 4 at 4.09 Å)", "La4": "4 Ag at 3.20 Å, 3 Au (1 at 3.21 and 2 at 3.23 Å) and 4 La (2 at 3.99 and 2 at 4.00 Å)", "Ag": "2 Au at 3.07 Å and 7 La (4 at 3.20, 2 at 3.23 and 1 at 3.33 Å)", "Au1": "2 Ag at 3.07 Å and 7 La (4 at 3.20, 2 at 3.23 and 1 at 3.26 Å)", "Au2 and Au3": "2 Au at 3.14 Å and 7 La at 3.17 to 3.25 Å"}, "lowest_mixture_of_other_formulas": [{"formula": "LaAu", "space_group": "Cmcm", "share_of_atoms": 0.5, "formation_energy_eV_per_atom": -0.9, "structure_is_from": "the Materials Project"}, {"formula": "La2AgAu", "space_group": "P2_1/m", "share_of_atoms": 0.5, "formation_energy_eV_per_atom": -0.585, "structure_is_from": "OQMD"}], "energy_above_that_mixture_meV_per_atom": 2}, "structure": {"cell": {"a": 4, "b": 4.832, "c": 11.572}, "sites": [["La", "1a", 0, 0, 0], ["La", "1b", 0, 0.5, 0.2663], ["La", "1c", 0.5, 0, 0.493], ["La", "1d", 0.5, 0.5, 0.7676], ["Ag", "1a", 0, 0, 0.7126], ["Au", "1b", 0, 0.5, 0.5482], ["Au", "1c", 0.5, 0, 0.219], ["Au", "1d", 0.5, 0.5, 0.0451]], "relaxed_in": "r²SCAN", "before_relaxation": {"source": "a calculated one from the Alexandria database", "space_group": "Pmm2", "cell": {"a": 3.984, "b": 4.886, "c": 11.584}, "sites": [["La", "1a", 0, 0, 0], ["La", "1b", 0, 0.5, 0.2685], ["La", "1c", 0.5, 0, 0.4934], ["La", "1d", 0.5, 0.5, 0.77], ["Ag", "1a", 0, 0, 0.7142], ["Au", "1b", 0, 0.5, 0.5495], ["Au", "1c", 0.5, 0, 0.22], ["Au", "1d", 0.5, 0.5, 0.0463]]}}, "notes_on_the_results": {"notes": ["Another structure of this formula, one from OQMD in space group Pm, is level with the crystal, and has nearly the same volume.", "No lower state came from starting with parallel or opposed spins."]}, "run_times": {"relaxation_and_ground_state": ["The learned potential PET-MAD, first guess at the structure, which DFT may not use (8 atoms): 16 s on 4 vCPUs (AMD EPYC).", "Our DFT code, r²SCAN single point, 11 runs (8 atoms): from 16 s (168 k-points, light settings) to 47 s (168 k-points, spin-polarised, light settings) on 4 vCPUs (AMD EPYC), summing to 6.4 min.", "Our DFT code, r²SCAN relaxation (8 atoms, 168 k-points, 5 steps): 16 s on 16 vCPUs (AMD EPYC).", "Our DFT code, r²SCAN single point with band energies (8 atoms, 210 k-points, bands at 197 k-points): 22 s on 16 vCPUs (AMD EPYC).", "Our DFT code, r²SCAN single point with density of states (8 atoms, 108 k-points, 864-point k-mesh for the density of states): 18 s on 16 vCPUs (AMD EPYC).", "Our DFT code, r²SCAN+SOC single point with density of states (8 atoms, 108 k-points, 864-point k-mesh for the density of states): 89 s on 16 vCPUs (AMD EPYC).", "Together these used 65 vCPU-minutes."]}}